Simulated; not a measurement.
{"formula": "Pd6Pt2Sb", "space_group": "Immm", "property": "orbital make-up of the electronic states", "method": {"name": "r²SCAN, with Löwdin's projections of the states", "program": "our DFT code", "known_error": "In our tests on 61 crystals, our DFT code and VASP agreed within 0.05 eV on a centre and 1 point on a share nine times in ten, but another choice of orbitals often changes a share by 10 to 60% of itself, and typically moves a centre by 0.1 eV, or by 0.3 for an early metal's d and 0.7 for a metal's p."}, "notes": ["Our DFT code projects the states on free atoms' orbitals, made orthogonal by Löwdin's method, and our own script averages over energy, so counts and shares are approximate.", "A shell's centre is the mean energy of the middle 80% of its filled states, over all its element's atoms, and its marks are the means around their 10% and 90% points. Its count includes its share of the bonds, so a formally empty shell has one too.", "Energies are from the Fermi level, and states are counted down to −12 eV, or −17 for Sb 5s and Sb 5p. A shell may have gaps between its marks, so its centre is a mean and needn't be a level. Weight in a distant band can pull a mark far out, and the centre too.", "Densities of states are of both spins, and are converged to about 5%, except beside narrow peaks and in dips. Those at the Fermi level are averaged over about 0.1 eV, so beside a steep edge they take in its tail.", "The rest of the states lies in shells that aren't named, such as most elements' outer s, or in no orbital, as between the atoms. Most metals' empty p shells aren't projected on, so their neighbours' counts and shares take in part of that weight.", "These states are calculated without spin–orbit coupling, which would split Pt 5d and Sb 5p."], "values": {"filled_shells": {"Pd 4d": {"electrons_per_atom": 9.3, "centre_eV": -2.66, "lower_mark_eV": -4.8, "upper_mark_eV": -0.7}, "Pt 5d": {"electrons_per_atom": 9.0, "centre_eV": -2.96, "lower_mark_eV": -5.0, "upper_mark_eV": -0.6}, "Sb 5s": {"electrons_per_atom": 1.5, "centre_eV": -10.27, "lower_mark_eV": -11.2, "upper_mark_eV": -2.6}, "Sb 5p": {"electrons_per_atom": 3.0, "centre_eV": -4.78, "lower_mark_eV": -6.4, "upper_mark_eV": -1.4}}, "states_at_the_fermi_level_per_eV_per_atom": 1.0, "mean_states_per_eV_per_atom_in_ranges_from_the_fermi_level": {"−1.5 to 0 eV": 1.54, "−0.3 to 0 eV": 1.04, "0 to 0.3 eV": 0.67, "0 to 1.5 eV": 0.42}, "shares_at_the_fermi_level_percent": {"Pd 4d": 60, "Pt 5d": 31, "Sb 5p": 3, "Sb 5s": 1, "the rest": 6}, "states_at_the_fermi_level_per_eV_per_atom_of_its_element": {"Pd 4d": 0.9, "Pt 5d": 1.38, "Sb 5s": 0.099, "Sb 5p": 0.23}}, "structure": {"cell": {"a": 4.656, "b": 7.618, "c": 8.14}, "sites": [["Pd", "4g", 0, 0.3161, 0], ["Pd", "8l", 0, 0.3203, 0.3315], ["Pt", "4i", 0, 0, 0.1684], ["Sb", "2c", 0.5, 0.5, 0]], "relaxed_in": "r²SCAN", "starting_structure": "a calculated one from the Alexandria database"}, "ground_state": {"method": "r²SCAN", "program": "our DFT code", "energy_above_hull_meV_per_atom": 83, "magnetic_order": "none"}, "notes_on_the_results": {"notes": ["Within 1.5 eV of the Fermi level the density of states, per eV and atom and averaged over about 0.1 eV, is highest (1.95) at −1.05 eV. Within 1.5 eV of the Fermi level it is lowest (0.27) at the upper end of that range."]}, "run_times": {"this_property": ["Our DFT code, r²SCAN single point with density of states (9 atoms, 9×9×9 k-mesh, 16×16×16 k-mesh for the density of states): 33 s on 16 vCPUs (AMD EPYC)."]}}